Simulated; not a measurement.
{"fragment": "CHOH", "formula": "CH2O", "face": "NiSi(010)", "about": "Part of a network of reactions for the thermal atomic layer deposition of NiSi on itself. The slab was cut from the crystal at rev-vdW-DF2's lattice (a = 5.156, b = 3.364, c = 5.600 Å), and is 6.7 Å thick, with its lowest 40% of atoms held and Ni and Si outermost. In rev-vdW-DF2 its surface energy is 16% above that of the lowest face that was tried, (111), at chemical potentials midway between those of the film's equilibria with its two neighbouring solids. In rev-vdW-DF2's tests of this slab with Cl, CO and an adatom, a finer k-mesh than the energies' moved an energy of adsorption by up to 0.01 eV (0.9%), a wider cell (where the site was the same) by 0.05 eV (3.9%), and more held layers by 0.03 eV (2.3%), where the percentages are of those energies' mean size. Large adsorbates in the wide cell also shift the top atoms sideways, by up to 0.5 Å, which those tests don't cover. ", "method": "Plane-wave PAW DFT. rev-vdW-DF2 made the structures and vibrations, from starts that learned potentials proposed, and r²SCAN+rVV10, optB88-vdW and RPBE are single points on those structures. optB88-vdW is close kin to rev-vdW-DF2, so their agreement shows little, and RPBE has no dispersion, so it binds large fragments too weakly. A star marks what is adsorbed. Each fragment is alone in its cell on a clean face, where a film that grows is crowded and rough. Energies are electronic, with no zero-point energy unless they say so. The slab is Ni40Si40, with its lowest 32 atoms held, in a cell of 1.16 nm² by 22.5 Å, with a dipole correction. Its k-mesh is 2×2 shifted for structures and 3×3 shifted for energies, which are extrapolated from a Gaussian smearing of 0.2 eV. Each energy had a search for lower electronic states. rev-vdW-DF2's also tested for a magnet, and the other methods have spin only where it found one. Free molecules and solids were relaxed in rev-vdW-DF2 too, in cells and meshes of their own, and each method has one cutoff for them and the slab. Atoms count as bonded within 1.22 times the sum of their covalent radii plus 0.1 Å, and hollows of different stacking aren't told apart. Wavenumbers are with the slab held still, so by the reduced mass the stretch of a bond to one of its atoms is too low, by up to about half where that atom is much the lighter.", "search": "The learned potential PET-MAD relaxed 40 starts, which were made by docking it at random sites. It then tried 16 changes to the lowest. Another learned potential relaxed 96 more starts. DFT relaxed 5 of the proposed structures.", "known_errors": ["Against 9 binding energies of H, O and small molecules on Ru, Rh and Ir, derived from measurements, the mean absolute error was 0.33 eV (29% of the mean size) in rev-vdW-DF2, 0.49 (43%) in r²SCAN+rVV10, 0.33 (29%) in optB88-vdW and 0.29 (25%) in RPBE. In rev-vdW-DF2, all of them were too strong. RPBE's error is mostly that of NH₃ and two alkanes, which it binds too weakly or not at all. In rev-vdW-DF2, 7 differences between them of over 0.2 eV (0.61 on average) were 25% off, and 100% had the right sign. So rev-vdW-DF2 missed our pass mark (0.2 eV and 25%, with differences under 50% off and 85% right in sign). Trends between faces are barely tested. No measured case had a halogen, a precursor or a large ligand, or was on Mo or a compound.", "A random 75 early fragments were searched again, about three times as hard and from another seed. In rev-vdW-DF2 that found a state over 0.1 eV lower (3% of a mean formation energy) in 6 of them, by at most 0.8 eV. The larger ones among them had had about 50 to 65 starts on PET-MAD, where later ones have 112."], "formation_energy_eV": {"reaction": "CH4(g) + H2O(g) → CHOH* + 2 H2(g)", "rev-vdW-DF2": 1.03, "r²SCAN+rVV10": 0.98, "optB88-vdW": 1.0, "RPBE": 1.76, "range": "0.78 eV, 65% of their mean size (0.05 eV without RPBE)", "signs": "agree"}, "in_rev-vdW-DF2": {"bonded": "C to 2 Si; O to 1 Ni", "bonds_to_the_slab_Å": {"C1–Si(s)": [1.96, 1.97], "O3–Ni(s)": [2.09]}, "own_bonds_Å": {"C1–H2": 1.1, "C1–O3": 1.48, "O3–H4": 0.98}, "bader_charge_e": -1.22, "bader_charges_e": {"C1": -0.78, "H2": 0.05, "O3": -1.03, "H4": 0.54}, "work_function_eV": {"clean": 5.01, "with_it": 4.78}, "d_band_centre_of_the_bonded_atoms_when_clean_eV": -1.77, "largest_move_of_a_slab_atom_Å": 0.2, "wavenumbers_cm-1": "178 262 319 488 535 541 851 904 1168 1191 2957 3409", "poses_and_their_eV_above_it_on_the_structures_mesh": [["C to 2 Si; O to 1 Ni", 0.0], ["C to 2 Si", 0.09], ["C to 2 Si; O to 1 Ni", 0.09], ["C to 2 Si", 0.16], ["C to 1 Ni and 2 Si; O to 1 Si", 0.2]], "structure_Å": "C1 0.00 0.00 1.29; H2 -0.53 -0.34 2.19; O3 1.25 0.69 1.68; H4 1.08 1.65 1.78; Si(s) 0.80 -1.28 0.02; Si(s) -1.10 1.03 0.04; Ni(s) 2.50 0.38 0.04"}, "run_times": ["a search for a fragment's poses with the learned potential PET-MAD (84 atoms): 184 s on 16 vCPUs (AMD EPYC).", "relaxations with a learned potential, and not DFT (84 atoms): 11 s on one shared H100.", "rev-vdW-DF2 relaxation of a slab, 6 runs (80 to 84 atoms): 40 to 123 s each on 16 vCPUs (AMD EPYC, Intel Xeon).", "rev-vdW-DF2 single point on a slab, with a search for lower electronic states, 4 runs (80 to 84 atoms): 25 to 755 s each on 16 vCPUs (AMD EPYC, Intel Xeon).", "r²SCAN+rVV10 single point on a slab, with a search for lower electronic states, 2 runs (80 to 84 atoms): 197 to 243 s each on 16 vCPUs (AMD EPYC, Intel Xeon).", "optB88-vdW single point on a slab, with a search for lower electronic states, 2 runs (80 to 84 atoms): 48 to 62 s each on 16 vCPUs (Intel Xeon).", "RPBE single point on a slab, with a search for lower electronic states, 2 runs (80 to 84 atoms): 28 to 74 s each on 16 vCPUs (AMD EPYC, Intel Xeon).", "rev-vdW-DF2 force constants of an adsorbate by finite differences in the DFT code (84 atoms): 490 s on 16 vCPUs (AMD EPYC)."]}